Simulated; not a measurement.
{"step": "CH3Br* → CH3* + Br*", "face": "NbSi₂(10-12)", "about": "Part of a network of reactions for the thermal atomic layer deposition of NbSi2 on itself. The slab was cut from the crystal at rev-vdW-DF2's lattice (a = 4.810, c = 6.607 Å), and is 7.6 Å thick, with its lowest 52% of atoms held and Si outermost. In rev-vdW-DF2 it had the lowest surface energy, by only 1 to 3%, of 24 endings of 6 low-index faces that aren't polar, each in its smallest cell, at chemical potentials midway between those of the film's equilibria with its two neighbouring solids. In rev-vdW-DF2's tests of this slab with Cl, CO and an adatom, a finer k-mesh than the energies' moved an energy of adsorption by up to 0.006 eV (0.5%), a wider cell (where the site was the same) by 0.01 eV (1.0%), and more held layers by 0.03 eV (2.5%), where the percentages are of those energies' mean size.", "method": "Plane-wave PAW DFT in our DFT code. rev-vdW-DF2 made the structures and vibrations, from starts that learned potentials proposed, and r²SCAN+rVV10, optB88-vdW and RPBE are single points on those structures. optB88-vdW is close kin to rev-vdW-DF2, so their agreement shows little, and RPBE has no dispersion, so it binds large fragments too weakly. A star marks what is adsorbed. Each fragment is alone in its cell on a clean face, where a film that grows is crowded and rough. Energies are electronic, with no zero-point energy unless they say so. The slab is Nb27Si60, with its lowest 45 atoms held, in a cell of 1.53 nm² by 25 Å, with a dipole correction. Its k-mesh is 2×2 shifted for structures and 3×3 shifted for energies, which are extrapolated from a Gaussian smearing of 0.2 eV. Each energy had a search for lower electronic states. rev-vdW-DF2's also tested for a magnet, and the other methods have spin only where it found one. Wavenumbers are with the slab held still, so by the reduced mass the stretch of a bond to one of its atoms is too low, by up to about half where that atom is much the lighter. Reactants and products are each at their lowest found, and apart, from runs that aren't among those timed here. Free molecules and solids were relaxed in rev-vdW-DF2 too, in cells and meshes of their own, and each method has one cutoff for them and the slab. Atoms count as bonded within 1.22 times the sum of their covalent radii plus 0.1 Å, and hollows of different stacking aren't told apart.", "search": "The learned potential PET-MAD began 18 scans and 40 guesses with the bonds half made, and refined the lowest, which it also tried at 24 other places. Another learned potential climbed from 32 copies of the lowest tops. DFT tried 4 of the lowest paths, and a lower one may exist. Moves between sites and conformers are taken to be faster than the step. One calculator jumped between all these structures, which is the likely cause of any warning on its trajectory's energy.", "known_errors": ["Against 15 barriers of small molecules on Ru, Rh, Ir and NiAl, derived from measurements (three are those of functionals that match molecular beams, one of them RPBE), the mean absolute error was 0.41 eV (46% of the mean size) in rev-vdW-DF2, 0.50 (55%) in r²SCAN+rVV10, 0.35 (39%) in optB88-vdW and 0.16 (18%) in RPBE. On average rev-vdW-DF2 put the 7 from the gas 0.56 eV (77%) too low, the 5 splittings on the surface 0.29 eV (31%) too low and the 3 recombinations 0.28 eV (22%) too high. In rev-vdW-DF2, 29 differences between them of over 0.2 eV (0.87 on average) were 58% off, and 86% had the right sign. So rev-vdW-DF2 missed our pass mark (0.2 eV and 25%, with differences under 50% off and 85% right in sign). RPBE met it. Trends between faces are barely tested. No measured case had a halogen, a precursor or a large ligand, or was on Mo or a silicide.", "A random 162 steps were searched again on PET-MAD alone, about three times as hard and from another seed. In rev-vdW-DF2 its top was over 0.1 eV lower (about 14% of a typical barrier) in 24, and that much higher in 11. Only 10 of the lower ones were converged saddles that lead to the products, and those were at most 0.5 eV lower.", "As a test of the program alone, VASP made r²SCAN+rVV10 single points on the same structures for 1099 steps of smaller fragments without spin. Its barriers differed from our DFT code's by a mean 0.004 eV (0.6% of their mean size), and by at most 0.03."], "outcome": "The top is a saddle that was converged on DFT's forces, with a negative curvature along its mode. DFT relaxations from its two sides gave the structures before and after it. Those could stop at 0.05 eV/Å, so either may be a shelf and no true minimum.", "top_above_the_reactants_eV": {"rev-vdW-DF2": 0.65, "r²SCAN+rVV10": 0.79, "optB88-vdW": 0.63, "RPBE": 0.8, "range": "0.17 eV, 24% of their mean size (0.16 eV without RPBE)"}, "top_above_the_free_molecule_eV": {"rev-vdW-DF2": 0.13, "r²SCAN+rVV10": 0.24, "optB88-vdW": 0.1, "RPBE": 0.87, "range": "0.77 eV, 230% of their mean size (0.14 eV without RPBE)", "signs": "agree"}, "reaction_energy_eV": {"rev-vdW-DF2": -1.92, "r²SCAN+rVV10": -2.14, "optB88-vdW": -1.87, "RPBE": -1.7, "range": "0.44 eV, 23% of their mean size (0.27 eV without RPBE)", "signs": "agree"}, "rates": {"about": "By transition-state theory, at kT/h over the highest in free energy of the top and the two sides, with no tunnelling, diffusion or count of equivalent paths. Where two fragments meet, a constant is per site, and is to be multiplied by both coverages. The adsorbate's atoms vibrate harmonically on a rigid slab, with imaginary modes and those under 50 cm⁻¹ raised to that, which understates the entropy of what is loosely bound.", "°C": [200, 300, 400], "forward": {"rev-vdW-DF2_zero_point_change_to_the_top_eV": -0.1, "rev-vdW-DF2_prefactor_over_the_top_at_300_°C_per_s": "9.4e+12", "log10_rate_constant_per_s": {"rev-vdW-DF2": [7.0, 8.1, 8.9], "r²SCAN+rVV10": [5.5, 6.8, 7.8], "optB88-vdW": [7.2, 8.3, 9.1], "RPBE": [5.3, 6.7, 7.7], "range": [1.9, 1.6, 1.4], "range_without_RPBE": [1.7, 1.5, 1.3]}}, "backward": {"rev-vdW-DF2_zero_point_change_to_the_top_eV": -0.06, "rev-vdW-DF2_prefactor_over_the_top_at_300_°C_per_s": "1.4e+14", "log10_rate_constant_per_s": {"rev-vdW-DF2": [-12.6, -7.9, -4.5], "r²SCAN+rVV10": [-16.6, -11.2, -7.3], "optB88-vdW": [-11.9, -7.3, -4.0], "RPBE": [-12.0, -7.4, -4.1], "range": [4.7, 3.9, 3.3], "range_without_RPBE": [4.7, 3.9, 3.3]}}, "from_the_gas": {"about": "Of an ideal gas that is trapped at every collision, and then either leaves or takes this step, on 15 sites a nm².", "collisions_per_site_and_s_at_10_Pa": [8300.0, 7500.0, 6900.0], "log10_chance_per_collision": {"rev-vdW-DF2": [-3.3, -3.0, -2.7], "r²SCAN+rVV10": [-4.5, -3.9, -3.5], "optB88-vdW": [-2.9, -2.7, -2.4], "RPBE": [-11.2, -9.5, -8.2], "range": [8.3, 6.8, 5.8], "range_without_RPBE": [1.6, 1.2, 1.1]}}}, "in_rev-vdW-DF2": {"apart": {"CH3Br*": "Br to 1 Nb", "Br*": "Br to 1 Nb and 1 Si", "CH3*": "C to 1 Nb and 1 Si; H to 1 Nb"}, "along_the_path": {"before": {"eV_against_the_top_on_the_structures_mesh": -0.57, "parting_C1–Br5_Å": 2.0, "bonded": "Br to 1 Nb"}, "top": {"eV_against_the_top_on_the_structures_mesh": 0.0, "parting_C1–Br5_Å": 2.66, "bonded": "Br to 1 Nb and 1 Si"}, "after": {"eV_against_the_top_on_the_structures_mesh": -2.43, "parting_C1–Br5_Å": 3.92, "bonded": "C to 1 Si; Br to 1 Nb and 1 Si"}}, "at_the_top": {"bonds_to_the_slab_Å": {"Br5–Si(s)": [2.6], "Br5–Nb(s)": [2.71]}, "own_bonds_Å": {"C1–H2": 1.09, "C1–H3": 1.09, "C1–H4": 1.09}, "bader_charge_e": -0.43, "bader_charges_e": {"C1": -0.14, "H2": 0.04, "H3": 0.03, "H4": 0.04, "Br5": -0.41}, "work_function_eV": {"clean": 4.98, "with_it": 4.84}, "d_band_centre_of_the_bonded_atoms_when_clean_eV": 0.61, "largest_move_of_a_slab_atom_Å": 0.12, "wavenumbers_cm-1": "250i 42 59 64 89 140 184 492 522 870 1361 1375 3004 3157 3165", "structure_Å": "C1 0.00 0.00 2.48; H2 0.38 0.64 3.28; H3 -0.97 0.28 2.07; H4 0.20 -1.06 2.60; Br5 2.07 1.16 1.28; Nb(s) 2.48 0.06 -1.17; Si(s) 3.39 2.60 -0.43"}}, "notes": ["No barrier was sought between the gas and its adsorbed state."], "run_times": ["a search for a fragment's poses with the learned potential PET-MAD (92 atoms): 155 s on 16 vCPUs (AMD EPYC).", "a search for a step's saddles with the learned potential PET-MAD (92 atoms): 2,003 s on 16 vCPUs (Intel Xeon).", "rev-vdW-DF2 search for a saddle and its ends in our DFT code, with the learned potential PET-MAD choosing the steps, 2 runs (92 atoms): 805 to 988 s each on 16 vCPUs (AMD EPYC).", "rev-vdW-DF2 relaxation of a slab in our DFT code (87 atoms): 33 s on 16 vCPUs (AMD EPYC).", "rev-vdW-DF2 single point on a slab in our DFT code, with a search for lower electronic states, 3 runs (87 to 92 atoms): 16 to 650 s each on 16 vCPUs (AMD EPYC, Intel Xeon).", "r²SCAN+rVV10 single point on a slab in our DFT code, with a search for lower electronic states, 2 runs (87 to 92 atoms): 89 to 308 s each on 16 vCPUs (AMD EPYC, Intel Xeon).", "optB88-vdW single point on a slab in our DFT code, with a search for lower electronic states, 2 runs (87 to 92 atoms): 48 to 96 s each on 16 vCPUs (AMD EPYC).", "RPBE single point on a slab in our DFT code, with a search for lower electronic states, 2 runs (87 to 92 atoms): 24 to 38 s each on 16 vCPUs (AMD EPYC).", "searches for saddles and their ends with a learned potential, and not DFT (92 atoms): 60 s on one shared H100.", "rev-vdW-DF2 force constants of an adsorbate by finite differences in our DFT code (92 atoms): 372 s on 16 vCPUs (AMD EPYC)."]}